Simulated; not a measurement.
{"material": "amorphous Ta₅₃Nb₄₇ oxide", "nominal_atomic_percent": {"Nb": 13.43, "O": 71.43, "Ta": 15.14}, "how_its_cells_were_made": "The learned potential PET-MAD-S 1.6 cooled 6 melts of about 98 atoms (starting temperature 3800 to 4400 K) at 83 to 98 K/ps, with its pressure corrected to DFT's, to 45% of their starting temperature, and then to 300 K in a few ps. VASP, in r²SCAN+rVV10 without spin, then relaxed each glass's atoms and volume at 0 K. Springs kept the hot anions from pairing. So fast a quench leaves more disorder than a real glass has, and the composition may really crystallise or unmix.", "cell": "Number 5 of 6. One cell's values scatter about the glass's.", "atoms_in_the_cell": {"Nb": 14, "O": 70, "Ta": 14}, "structure": {"method": "A learned potential's quench, last relaxed in r²SCAN+rVV10 by our DFT code.", "cubic_cell_side_angstrom": 11.427, "positions_angstrom": {"Nb": [[1.09, 2.64, 1.56], [10.46, 3.58, 8.39], [11.12, 5.43, 5.0], [4.56, 11.16, 5.55], [9.85, 4.83, 2.35], [3.04, 0.02, 8.94], [6.51, 0.01, 8.87], [2.69, 7.81, 5.08], [3.11, 4.68, 0.07], [7.99, 0.84, 5.61], [4.35, 4.83, 5.59], [6.51, 6.54, 9.31], [4.33, 1.44, 0.23], [2.39, 7.79, 10.21]], "O": [[3.06, 6.52, 0.18], [3.02, 8.51, 3.33], [1.38, 4.39, 0.8], [6.09, 1.95, 8.47], [7.43, 10.49, 4.79], [5.85, 3.04, 2.98], [10.26, 1.52, 8.39], [7.52, 9.79, 0.23], [10.71, 4.96, 9.58], [2.62, 5.09, 9.68], [3.93, 6.6, 6.03], [10.83, 6.95, 6.17], [4.71, 10.97, 7.61], [6.0, 4.76, 9.0], [3.23, 9.52, 8.98], [3.11, 4.26, 7.03], [1.55, 7.59, 8.45], [3.07, 2.61, 1.25], [0.82, 3.86, 4.8], [4.24, 9.11, 6.1], [0.62, 7.01, 10.83], [3.5, 3.35, 4.66], [1.29, 11.36, 8.32], [5.58, 8.89, 1.9], [10.36, 7.74, 8.89], [10.84, 3.27, 2.3], [10.65, 4.33, 6.79], [4.82, 0.41, 10.08], [7.94, 4.0, 2.16], [8.01, 8.74, 2.71], [6.02, 1.93, 0.67], [5.04, 5.52, 3.85], [4.19, 11.41, 1.43], [7.18, 6.36, 2.02], [8.28, 6.32, 9.51], [9.88, 5.38, 0.61], [0.94, 3.04, 8.77], [0.46, 1.44, 0.39], [5.92, 4.33, 6.37], [8.13, 1.65, 3.87], [3.75, 3.03, 10.34], [4.17, 7.35, 9.16], [9.45, 4.87, 4.38], [6.24, 7.5, 7.69], [7.9, 2.52, 6.45], [4.9, 4.78, 0.96], [8.75, 1.72, 0.91], [1.72, 10.38, 1.7], [9.13, 7.72, 0.2], [1.47, 8.79, 6.03], [6.24, 7.26, 11.05], [7.49, 11.34, 7.35], [1.46, 1.68, 3.21], [7.99, 0.39, 10.01], [7.33, 0.05, 2.04], [3.3, 1.69, 8.07], [6.11, 9.61, 9.13], [10.77, 9.93, 7.33], [1.6, 6.39, 4.78], [9.8, 0.44, 5.8], [5.84, 1.0, 5.51], [2.44, 0.39, 10.74], [8.54, 3.63, 8.74], [0.8, 1.56, 6.23], [4.9, 10.41, 3.78], [11.14, 5.99, 3.08], [1.17, 9.41, 10.52], [10.34, 10.73, 0.3], [3.02, 0.63, 5.26], [3.41, 8.91, 0.23]], "Ta": [[11.13, 0.4, 7.23], [2.72, 3.44, 8.65], [4.79, 8.77, 7.98], [10.26, 6.62, 10.46], [6.92, 3.43, 7.85], [7.37, 2.14, 2.24], [7.44, 7.97, 0.94], [3.74, 9.58, 1.88], [6.03, 4.88, 2.41], [1.92, 2.33, 4.87], [6.77, 10.04, 3.14], [0.89, 10.85, 0.18], [0.06, 8.19, 7.44], [8.58, 11.35, 0.29]]}}, "density": {"method": "The volume that VASP's r²SCAN+rVV10 gave after the learned potential's quench.", "known_error": "It was 4% from the measured density (root mean square) in 45 oxide glasses and dense films.", "g_per_cm3": 5.51}, "thermal_conductivity": {"method": "Calculated by the harmonic theory of Allen and Feldman, in r²SCAN+rVV10 without spin, by our plane-wave PAW DFT code. That relaxed the cell's atoms again at its volume, to 0.003 eV/Å, and found its force constants by perturbation theory, at 500 eV and Γ. They were interpolated to 4×4×4 wavevectors, with the long-ranged forces of the Born charges. A mode's diffusivity sums its couplings to the others by the heat flux, and we gave that sum's delta function a Gaussian's standard deviation of 1.1 meV, which is four spacings of the lower half of the modes. The modes have Bose–Einstein statistics, and the structure is frozen at every temperature. Anharmonicity, the long free paths of sound waves, any electrons' heat and a film's interfaces are left out.", "known_error": "It usually reads low, and it failed its check on films. For about 55 bulk oxide glasses at room temperature, it gave a median 0.8 of the measured value, and 0.65 to 1.1 for eight in ten. About a quarter of those were measured as diffusivities, which we multiplied by our own heat capacities. For 19 oxide and nitride films the median was 0.8 too, but that range was 0.5 to 1.6, and it predicted the changes between one laboratory's films no better than assuming none. In–Zn and In–Ga–Zn oxides read 0.45 to 0.75, and no oxide of Hf or Zr could be checked. Other temperatures are nearly unchecked, and the cold values can be much lower still, as Si₃N₄'s was at 100 K.", "at_300_k_w_per_m_k": 0.629, "along_x_y_and_z_at_300_k_w_per_m_k": [0.588, 0.659, 0.641], "by_temperature_w_per_m_k": {"100 K": 0.347, "150 K": 0.458, "200 K": 0.534, "250 K": 0.589, "300 K": 0.629, "400 K": 0.682, "500 K": 0.713, "600 K": 0.732}}, "dielectric_response": {"method": "Perturbation theory in r²SCAN+rVV10 by our DFT code, on a shifted 2×2×2 mesh, with the ions' part from the harmonic modes at Γ. One soft mode can dominate that part in a cell.", "known_error": "These weren't themselves checked against measurements. In 356 oxide cells both constants were a median 2% above those of a method in VASP, whose static constant erred by about 25% against measured oxides. That one was 1.6 to 1.8 times too high for five of nine films with much La or Zr, and only 0.4 to 0.6 of the four highest measured constants, those of Nb₂O₅, SrTa₂O₆, LaLuO₃ and a bismuth borate.", "electronic_dielectric_constant": 4.19, "static_dielectric_constant": 17.8, "mean_born_charges_e": {"Nb": 6.15, "O": -2.48, "Ta": 6.25}}, "run_times": ["r²SCAN+rVV10 relaxation, perturbation theory with a field and Allen–Feldman sums in our DFT code (98 atoms): 599 s on 16 vCPUs (AMD EPYC)."]}